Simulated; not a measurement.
{"reaction": "IrBr3 + SiH4 → IrHBr2 + SiH3Br", "what": "Exchange of Br in iridium tribromide with SiH4, giving the hydride and SiH3–Br, in the gas", "about": "Each species is calculated as one uncharged molecule in vacuum, in its lowest form found, whatever its form in a real solid, liquid or vapour. Molecules are chosen to fill series, and some have never been made.", "series": ["Exchange of Br in MBr3 with SiH4, giving the hydride and SiH3–Br, in the gas", "Exchange of X in IrX3 with SiH4, giving the hydride and SiH3–X, in the gas", "Exchange of Br in IrBr3 with a co-reactant, in the gas"], "method": {"program": "The DFT code, in Gaussian basis sets, with all electrons and scalar relativity (X2C).", "structures": "Shapes, conformers and spins were searched with the learned potential OrbMol-v2. The lowest few of each spin were then relaxed in PBE0-D3(BJ), which also gave the harmonic vibrations. That used x2c-TZVPPall on C and H, and the energies' basis on other atoms.", "energies": "Single points on those structures, each with a search for lower electronic states, in x2c-TZVPPall (quadruple zeta from K on) with added diffuse functions, and with no counterpoise correction. Open shells are unrestricted, and so is a singlet where that lowers it. Each species has the spin that is lowest in ωB97M-V, which is the main method. ωB97M(2) is a double hybrid. Its second-order term can fail badly for a partly filled d shell, above all in the first row.", "CCSD(T)": "On restricted Hartree–Fock orbitals, in x2c-TZVPPall, plus MP2's change on going to x2c-QZVPPall with added diffuse functions. Hf to Hg instead have cc-pwCVTZ-PP and cc-pwCVQZ-PP, with core potentials. The valence is correlated, with any shells just under it, and the rest is frozen. It isn't extrapolated to a complete basis. Where CCSD(T)'s reference wasn't Hartree–Fock's lowest determinant, both runs of MP2 kept that reference, by maximum overlap. ", "thermal_terms": "An ideal gas at 1 bar, of rigid rotors with PBE0-D3(BJ)'s unscaled harmonic vibrations. The entropy of modes under about 100 cm⁻¹ is damped by Grimme's formula. Only one conformer counts, so entropies and free energies of floppy molecules are rough. All the methods share these terms, and the spin–orbit shift.", "charges_and_bond_orders": "Intrinsic charges and spin populations come from the DFT code's own form of intrinsic atomic orbitals, and bond orders are Wiberg–Mayer indices in similar orbitals.", "spin_orbit_coupling": "Its shift is that of self-consistent two-component PBE0, in a triple-zeta basis with spin–orbit core potentials on heavy atoms. A light degenerate radical has its first-order lowering instead, and a free F, Cl or Br atom has its hydride's shift plus that lowering (an atom's from the DFT code's built-in PBE atom)."}, "check_against_measurements": "This reaction counts as unchecked, as the check had too few cases like it. On 30 measured exchange enthalpies (nearly all the mean, per ligand, of replacing all of a centre's halides, methyls or hydrides with HF or water), ωB97M-V is off by a mean of 5 kJ/mol (11%), and passes the marks that were set beforehand.", "check_of_the_search": "Of 139 random reactions that were searched again, with 2.5 times the effort and other random starts, 0 of 263 species and 2 of 32 saddles came out over 4 kJ/mol lower. The largest fall in a barrier was 41 kJ/mol (13%). The reaction enthalpies moved by a mean of 0.1 kJ/mol (0.04%). That leaves out 1 whose repeat hadn't ended.", "doubts": ["Some of these results are doubtful; see the notes after them."], "products_less_reactants": {"enthalpy_at_298_K_kJ_per_mol": {"ωB97M-V": -80.5, "PBE0-D3(BJ)": -73.2, "r²SCAN-D4": -68.6, "ωB97M(2)": -70.0, "CCSD(T)": -78.9}, "agreement": "The 5 values agree on its sign. They span 12 kJ/mol, or 15% of ωB97M-V's.", "its_parts_kJ_per_mol": {"ωB97M-V electronic energy": -82.7, "spin–orbit shift": 2.2, "PBE0-D3(BJ) zero-point energy": 1.6, "heating to 298 K": -1.6}, "PBE0-D3(BJ)_entropy_at_298_K_J_per_mol_K": 16, "ωB97M-V_Gibbs_energy_at_1_bar_kJ_per_mol": {"298 K": -85, "500 K": -90, "700 K": -95}, "D3(BJ)_dispersion's_part_of_PBE0's_value_kJ_per_mol": 2.5}, "barrier": {"path": "One step, in the reactant's spin, in which one molecule of silane passes a hydrogen to the centre and takes the ligand, through a four-membered ring. No other mechanism was searched, and one may be faster. Oxidative addition followed by reductive elimination, a common path on a centre with d electrons to spare, wasn't searched.", "no_result": "In 48 tries the learned potential OrbMol-v2 found no saddle point that joins these reactants and products. That doesn't show that there is none."}, "species": [{"species": "IrBr3", "name": "iridium tribromide", "formula": "Br3Ir", "spin": "triplet", "⟨S²⟩_in_ωB97M-V": 2.018, "spins_tried": ["singlet", "triplet", "quintet"], "electronic_energies_of_other_low_spins_over_this_one_kJ_per_mol": {"singlet": {"ωB97M-V": 18.6, "PBE0-D3(BJ)": 19.7, "r²SCAN-D4": 20.4, "ωB97M(2)": 8.2}, "quintet": {"ωB97M-V": 27.7, "PBE0-D3(BJ)": 26.5, "r²SCAN-D4": 23.5, "ωB97M(2)": 39.5}}, "starts_relaxed": {"by the learned potential": 54, "by DFT, until clearly higher": 15}, "in_PBE0-D3(BJ)": {"bonds_to_the_centre": [{"ligand": "Br", "count": 3, "distances_Å": {"Ir–Br": 2.311}, "bond_order": 0.98, "relaxed_force_constant_N_per_m": 269, "ligand's_intrinsic_charge_e": -0.15}], "angles_degrees": {"Br–Ir–Br": [104, 152]}, "centre's_charge_e": {"intrinsic": 0.62, "Bader": 0.69}, "centre's_intrinsic_spin_population": 1.35, "dipole_moment_D": 0.68, "highest_filled_level_eV": -7.28, "orbital_gap_eV": 2.72, "zero_point_energy_kJ_per_mol": 6.2, "entropy_at_298_K_J_per_mol_K": 382, "strongest_harmonic_infrared_bands_[cm⁻¹,km/mol]": [[253, 2], [286, 9], [297, 66]], "atoms_Å": "Ir 0.000 0.000 0.000; Br -2.226 -0.618 -0.037; Br 0.649 -0.350 2.186; Br 0.443 0.654 -2.167"}}, {"species": "SiH4", "name": "silane", "formula": "H4Si", "smiles": "[SiH4]", "spin": "singlet"}, {"species": "IrHBr2", "name": "dibromohydridoiridium", "formula": "HBr2Ir", "spin": "triplet", "⟨S²⟩_in_ωB97M-V": 2.013, "spins_tried": ["singlet", "triplet", "quintet"], "electronic_energies_of_other_low_spins_over_this_one_kJ_per_mol": {"broken-symmetry singlet (a mixture of spins, with ⟨S²⟩ = 0.88 in ωB97M-V)": {"ωB97M-V": 21.0, "PBE0-D3(BJ)": 20.5, "r²SCAN-D4": 19.4, "ωB97M(2)": 18.4}}, "starts_relaxed": {"by the learned potential": 42, "by DFT, until clearly higher": 16}, "in_PBE0-D3(BJ)": {"bonds_to_the_centre": [{"ligand": "H", "count": 1, "distances_Å": {"Ir–H": 1.537}, "bond_order": 0.88, "relaxed_force_constant_N_per_m": 346, "ligand's_intrinsic_charge_e": 0.03}, {"ligand": "Br", "count": 2, "distances_Å": {"Ir–Br": 2.298}, "bond_order": 0.93, "relaxed_force_constant_N_per_m": 272, "ligand's_intrinsic_charge_e": -0.25}], "angles_degrees": {"Br–Ir–Br": [171], "Br–Ir–H": [94]}, "centre's_charge_e": {"intrinsic": 0.47, "Bader": 0.54}, "centre's_intrinsic_spin_population": 1.43, "dipole_moment_D": 0.23, "highest_filled_level_eV": -7.4, "orbital_gap_eV": 2.8, "zero_point_energy_kJ_per_mol": 22.0, "entropy_at_298_K_J_per_mol_K": 340, "strongest_harmonic_infrared_bands_[cm⁻¹,km/mol]": [[307, 66], [530, 5], [2425, 4]], "atoms_Å": "Ir 0.000 0.000 0.000; H -0.339 -0.080 -1.497; Br 1.647 1.578 -0.279; Br -1.571 -1.559 0.617"}}, {"species": "SiH3Br", "name": "bromosilane", "formula": "H3BrSi", "spin": "singlet", "starts_relaxed": {"by the learned potential": 16, "by DFT, until clearly higher": 3}, "in_PBE0-D3(BJ)": {"bonds_to_the_centre": [{"ligand": "H", "count": 3, "distances_Å": {"Si–H": 1.48}, "bond_order": 0.94, "relaxed_force_constant_N_per_m": 290, "ligand's_intrinsic_charge_e": -0.11}, {"ligand": "Br", "count": 1, "distances_Å": {"Si–Br": 2.217}, "bond_order": 0.96, "relaxed_force_constant_N_per_m": 234, "ligand's_intrinsic_charge_e": -0.28}], "angles_degrees": {"Br–Si–H": [108], "H–Si–H": [111]}, "centre's_charge_e": {"intrinsic": 0.62, "Bader": 2.69}, "dipole_moment_D": 1.25, "highest_filled_level_eV": -8.46, "orbital_gap_eV": 7.8, "zero_point_energy_kJ_per_mol": 67.2, "entropy_at_298_K_J_per_mol_K": 263, "strongest_harmonic_infrared_bands_[cm⁻¹,km/mol]": [[428, 40], [921, 284], [942, 96], [2240, 58], [2255, 161]], "atoms_Å": "Si 0.000 0.000 0.000; H -0.192 -1.029 -1.046; H -1.290 0.641 0.340; H 0.618 -0.595 1.205; Br 1.367 1.556 -0.791"}}], "notes_on_the_results": {"doubts": ["In ωB97M-V the singlet of IrBr3 is only 19 kJ/mol higher, which is too little to be sure of its spin.", "The DFT code warned of IrBr3 in CCSD(T) (reference not lowest), so that method's value is less sure.", "The DFT code warned of IrHBr2 in CCSD(T) (reference not lowest), so that method's value is less sure."]}, "run_times": ["search over shapes, conformers and spins, with the learned potential OrbMol-v2, 4 runs (4 to 5 atoms): 10 to 29 s each on 4 vCPUs (AMD EPYC).", "PBE0-D3(BJ) relaxations and vibrations, in the DFT code, 4 runs (4 to 5 atoms): 10 to 11,119 s each on 4 vCPUs (AMD EPYC).", "single points in four functionals, with PBE0's charges and bond orders, in the DFT code, 7 runs (4 to 5 atoms): 12 to 604 s each on 4 vCPUs (AMD EPYC).", "PBE0 single points without and with spin–orbit coupling, in the DFT code, 4 runs (4 to 5 atoms): 2 to 108 s each on 4 vCPUs (AMD EPYC).", "CCSD(T) in a triple-zeta basis, and MP2 in a quadruple-zeta one, in the DFT code, 4 runs (4 atoms): 235 to 2,771 s each on 16 vCPUs (AMD EPYC, Intel Xeon).", "CCSD(T) in a triple-zeta basis, and MP2 in a quadruple-zeta one, in the DFT code, 2 runs (5 atoms): 5 to 7 s each on 4 vCPUs (AMD EPYC).", "search for the saddle point, with the learned potential OrbMol-v2 (9 atoms): 391 s on 4 vCPUs (AMD EPYC)."]}